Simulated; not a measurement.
{"formula": "Ca4AlTi3Si4O19F", "space_group": "P-1", "property": "band gap", "method": {"name": "HSE06, without phonons or spin–orbit coupling, but for the values that name the coupling", "program": "dft"}, "notes": ["Whether the gap is direct is left open, since the calculated cell is nearly 4 copies of a smaller one, whose bands it folds together."], "structure": {"cell": {"a": 5.418, "b": 7.016, "c": 19.793, "alpha": 89.07, "beta": 83.59, "gamma": 75.81}, "sites": [["Ca", "2i", 0.0874, 0.3293, 0.417], ["Ca", "2i", 0.1623, 0.4204, 0.8355], ["Ca", "2i", 0.3364, 0.0828, 0.6692], ["Ca", "2i", 0.4194, 0.1641, 0.0815], ["Al", "1a", 0, 0, 0], ["Al", "1c", 0, 0.5, 0], ["Ti", "1f", 0.5, 0, 0.5], ["Ti", "1h", 0.5, 0.5, 0.5], ["Ti", "2i", 0.2509, 0.2472, 0.2483], ["Ti", "2i", 0.2512, 0.7468, 0.2473], ["Si", "2i", 0.1019, 0.8289, 0.4193], ["Si", "2i", 0.1439, 0.9249, 0.8338], ["Si", "2i", 0.3508, 0.5818, 0.6717], ["Si", "2i", 0.3965, 0.6689, 0.0754], ["O", "2i", 0.0652, 0.2077, 0.1681], ["O", "2i", 0.0662, 0.7278, 0.6892], ["O", "2i", 0.0913, 0.1088, 0.7811], ["O", "2i", 0.0951, 0.7438, 0.3434], ["O", "2i", 0.1494, 0.0043, 0.9104], ["O", "2i", 0.158, 0.6448, 0.4718], ["O", "2i", 0.1611, 0.514, 0.2306], ["O", "2i", 0.1827, 0.0254, 0.563], ["O", "2i", 0.1861, 0.5358, 0.0736], ["O", "2i", 0.3097, 0.4631, 0.9423], ["O", "2i", 0.3122, 0.9608, 0.4206], ["O", "2i", 0.3278, 0.8617, 0.026], ["O", "2i", 0.3407, 0.9791, 0.265], ["O", "2i", 0.3445, 0.4968, 0.5958], ["O", "2i", 0.4025, 0.7497, 0.1523], ["O", "2i", 0.4068, 0.3978, 0.7241], ["O", "2i", 0.41, 0.2678, 0.4827], ["O", "2i", 0.4295, 0.7799, 0.8154], ["O", "2i", 0.4392, 0.2861, 0.3271], ["F", "2i", 0.0797, 0.2337, 0.018]], "relaxed_in": "r²SCAN", "starting_structure": "a calculated one from the Materials Project"}, "values": {"band_gap_eV": 4.76, "gap_type": null, "least_direct_gap_eV": null, "band_gap_with_spin_orbit_eV": 4.76}, "ground_state": {"method": "r²SCAN", "program": "dft", "energy_above_hull_meV_per_atom": 3, "band_gap_eV": 3.54, "magnetic_order": "none"}, "notes_on_the_results": {"notes": ["Spin–orbit coupling doesn't change the gap in r²SCAN on this structure, and so is taken not to change HSE06's."], "on_the_method": {"known_error": "In our tests on 35 oxides of early transition metals to which it gave over 4 eV, HSE06's gap was always wider than the measured one, mostly an edge of absorption, by 1.0 eV on average."}}, "run_times": {"this_property": ["HSE06 single point with band energies (64 atoms, 12 k-points, bands at 8 k-points): 84 s on 32 vCPUs (AMD EPYC).", "r²SCAN+SOC single point with band energies (64 atoms, 16 k-points, with a search for the band edges over many further k-points): 89 s on 16 vCPUs (AMD EPYC).", "Together these used 69 vCPU-minutes.", "Of these, the runs added for a study of the band edges with spin–orbit coupling (methods run: r²SCAN+SOC) used 24 vCPU-minutes.", "A calculation may also rest on runs that weren't added for it."]}}